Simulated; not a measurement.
{"formula": "Mg6MnFeO8", "space_group": "P4/mmm", "property": "orbital make-up of the electronic states", "method": {"name": "r²SCAN+U (U = 1.7 eV on Mn and 2.5 eV on Fe), with Löwdin's projections of the states", "program": "our DFT code", "known_error": "In our tests on eleven compounds of Cr to Ni, VASP's U, which acts on other orbitals than our DFT code's, gave the d states 1 to 9 points more of the valence edge, in one made the lowest empty state another band's, and moved the d states' centre up by up to 0.4 eV and the anion's p down by up to 0.6 in the five where those were compared, while another choice of orbitals often changes a share by 10 to 60% of itself."}, "notes": ["Our DFT code projects the states on free atoms' orbitals, made orthogonal by Löwdin's method, and our own script averages over energy, so counts and shares are approximate.", "A shell's centre is the mean energy of the middle 80% of its filled states, over all its element's atoms, and its marks are the means around their 10% and 90% points. Its count includes its share of the bonds, so a formally empty shell has one too.", "What a shell has below the lowest energy that is counted, as in the 2s bands of N, O and F, is left out, so its count can be short.", "Energies are from the valence-band top, and states are counted down to −12 eV. A shell may have gaps between its marks, so its centre is a mean and needn't be a level. Weight in a distant band can pull a mark far out, and the centre too.", "The U lowers the filled states of the shell that it acts on and raises the empty ones, so these figures depend on its size.", "The shares of the highest filled and the lowest empty state are means over any states that are degenerate with them. Those within 0.3 eV can differ, since a flatter band nearby can outweigh that state.", "The remaining notes are on the crystal's structure and ground state.", "In our tests on oxides, the gap in r²SCAN with a U missed measured ones by 0.5 eV on average, and was about as often too wide as too narrow.", "r²SCAN+U can choose the wrong magnetic order, or give one to a crystal that really has none."], "caution": "Some of these results are doubtful; see the notes after them.", "structure": {"cell": {"a": 4.283, "c": 8.477}, "sites": [["Mg", "1a", 0, 0, 0], ["Mg", "1b", 0, 0, 0.5], ["Mg", "4i", 0, 0.5, 0.2528], ["Mn", "1c", 0.5, 0.5, 0], ["Fe", "1d", 0.5, 0.5, 0.5], ["O", "2e", 0, 0.5, 0.5], ["O", "2f", 0, 0.5, 0], ["O", "2g", 0, 0, 0.2493], ["O", "2h", 0.5, 0.5, 0.2554]], "relaxed_in": "r²SCAN+U (U = 1.7 eV on Mn and 2.5 eV on Fe)", "starting_structure": "a calculated one from the Materials Project"}, "values": {"filled_shells": {"Mn 3d": {"electrons_per_atom": 5.2, "centre_eV": -3.0, "lower_mark_eV": -6.0, "upper_mark_eV": -0.7}, "Fe 3d": {"electrons_per_atom": 6.2, "centre_eV": -3.42, "lower_mark_eV": -6.4, "upper_mark_eV": -0.3}, "O 2p": {"electrons_per_atom": 5.5, "centre_eV": -4.53, "lower_mark_eV": -6.5, "upper_mark_eV": -2.8}}, "shares_within_0.3_eV_of_the_valence_band_top_percent": {"Fe 3d": 87, "O 2p": 11, "the rest": 1}, "shares_within_0.3_eV_of_the_conduction_band_bottom_percent": {"O 2p": 3, "the rest": 96}, "shares_of_the_highest_filled_state_percent": {"Fe 3d": 85, "O 2p": 14, "the rest": 1}, "shares_of_the_lowest_empty_state_percent": {"the rest": 100}}, "ground_state": {"method": "r²SCAN+U", "program": "our DFT code", "energy_above_hull_meV_per_atom": 27, "magnetic_order": "antiferromagnetic", "kind_of_order_is_decided_in_this_method": false}, "notes_on_the_results": {"notes": ["The rest of the states lies in shells that aren't named, such as most elements' outer s, or in no orbital, as between the atoms. At the conduction-band bottom it is so large that the named shells are a poor description. Most metals' empty p shells aren't projected on, so their neighbours' counts and shares take in part of that weight.", "The remaining notes are on the crystal's structure and ground state.", "The lowest calculated mixture of competing phases rests on the fitted energy of Fe, with which that metal's compounds are usually off by 0.1 eV for each of its atoms, and seldom by over 0.3. Alloys and other metal-rich compounds of Fe are left out in r²SCAN+U, and one of them might lower the mixture.", "The magnetic order is undecided, since a last start reached a state below the one that is given, and no other orders were tried there.", "Relaxed from bonds that are long and short in turn from ion to ion, which the starting structure's symmetry forbids, the crystal reaches a state with opposed spins that lies 5.9 meV per Mn or Fe atom below the state that is given, with a gap of about 2.7 eV. That shifts atoms by up to 0.07 Å, and the gain includes any tilts or other moves that come with it. So it would distort, and the values are the undistorted crystal's.", "The electrons with a U may settle in several states, and this is the lowest that a search found in this cell."]}, "run_times": {"this_property": ["Our DFT code, r²SCAN+U single point with density of states (32 atoms, 48 k-points, 567-point k-mesh for the density of states, spin-polarised): 51 s on 16 vCPUs (AMD EPYC)."]}}